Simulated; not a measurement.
{"formula": "Y3FeC3", "space_group": "Cmcm", "property": "orbital make-up of the electronic states", "method": {"name": "r²SCAN, with Löwdin's projections of the states", "program": "our DFT code", "known_error": "In our tests on 61 crystals, our DFT code and VASP agreed within 0.05 eV on a centre and 1 point on a share nine times in ten, but another choice of orbitals often changes a share by 10 to 60% of itself, and typically moves a centre by 0.1 eV, or by 0.3 for an early metal's d and 0.7 for a metal's p."}, "notes": ["Our DFT code projects the states on free atoms' orbitals, made orthogonal by Löwdin's method, and our own script averages over energy, so counts and shares are approximate.", "A shell's centre is the mean energy of the middle 80% of its filled states, over all its element's atoms, and its marks are the means around their 10% and 90% points. Its count includes its share of the bonds, so a formally empty shell has one too.", "Energies are from the Fermi level, and states are counted down to −12 eV, or −17 for Y 4d and C 2p. A shell may have gaps between its marks, so its centre is a mean and needn't be a level. Weight in a distant band can pull a mark far out, and the centre too.", "Densities of states are of both spins, and are converged to about 5%, except beside narrow peaks and in dips. Those at the Fermi level are averaged over about 0.1 eV, so beside a steep edge they take in its tail.", "The rest of the states lies in shells that aren't named, such as most elements' outer s, or in no orbital, as between the atoms. Most metals' empty p shells aren't projected on, so their neighbours' counts and shares take in part of that weight.", "The d shell of Y is wide enough to take in part of the neighbours' states, so its weight in the filled states and at the Fermi level can be too high.", "The remaining notes are on the crystal's structure and ground state.", "r²SCAN puts the magnetic metals Cr, Fe and Co too low in energy beside many of their compounds, so one that has been made can seem unstable, most of all where that element is among its competing phases.", "r²SCAN can give a metal moments that are too large, or that the real one lacks, and can choose the wrong order."], "structure": {"cell": {"a": 8.47, "b": 10.292, "c": 5.093}, "sites": [["Y", "4c", 0, 0.1083, 0.25], ["Y", "8g", 0.2119, 0.3793, 0.25], ["Fe", "4c", 0, 0.6983, 0.25], ["C", "4c", 0, 0.8755, 0.25], ["C", "8g", 0.1984, 0.6288, 0.25]], "relaxed_in": "r²SCAN", "starting_structure": "a calculated one from the Alexandria database"}, "values": {"filled_shells": {"Y 4d": {"electrons_per_atom": 1.9, "centre_eV": null, "lower_mark_eV": null, "upper_mark_eV": -0.5}, "Fe 3d": {"electrons_per_atom": 6.6, "centre_eV": -3.25, "lower_mark_eV": -5.3, "upper_mark_eV": -1.3}, "C 2p": {"electrons_per_atom": 3.3, "centre_eV": -2.75, "lower_mark_eV": -4.3, "upper_mark_eV": -1.2}}, "states_at_the_fermi_level_per_eV_per_atom": 0.32, "mean_states_per_eV_per_atom_in_ranges_from_the_fermi_level": {"−1.5 to 0 eV": 0.34, "−0.3 to 0 eV": 0.32, "0 to 0.3 eV": 0.32, "0 to 1.5 eV": 0.55}, "shares_at_the_fermi_level_percent": {"Y 4d": 55, "C 2p": 19, "Fe 3d": 17, "the rest": 9}, "states_at_the_fermi_level_per_eV_per_atom_of_its_element": {"Y 4d": 0.41, "Fe 3d": 0.38, "C 2p": 0.14}}, "ground_state": {"method": "r²SCAN", "program": "our DFT code", "energy_above_hull_meV_per_atom": 53, "magnetic_order": "antiferromagnetic"}, "notes_on_the_results": {"notes": ["Part of Y 4d lies far down, among the s bands, which pull its lower mark down to −9.1 eV, and can pull its centre too, which comes out at −2.90 eV, so neither is given as a value.", "Within 1.5 eV of the Fermi level the density of states, per eV and atom and averaged over about 0.1 eV, is highest (0.83) at +0.60 eV. Within 1.5 eV of the Fermi level it is lowest (0.24) at −1.40 eV."]}, "run_times": {"this_property": ["Our DFT code, r²SCAN single point with density of states (14 atoms, 252 k-points, 1,300-point k-mesh for the density of states, spin-polarised): 2.0 min on 16 vCPUs (AMD EPYC)."]}}